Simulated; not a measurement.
{"formula": "CaWF5", "space_group": "P2_1/c", "property": "electric field gradients and quadrupole couplings", "method": {"name": "r²SCAN+U (U = 3 eV on W)", "program": "dft", "known_error": "In our tests on 74 crystals, none a known magnet or with a U, 83 quadrupole couplings lay typically 10% from the measured ones, but small ones can be far off, and in four salts with nearly degenerate d orbitals Fe's Mössbauer splittings were mostly 1.6 to 3 times too large."}, "notes": ["The gradients are for atoms at rest. Vzz is the tensor's principal value of largest size. A coupling is the size of eQVzz/h, for the isotope's tabulated quadrupole moment Q (Stone, IAEA, INDC(NDS)-0833, 2021). A site's number counts its element's sites in the structure's order.", "Spin–orbit coupling is left out, which can move the gradients at and beside W. In our tests it moved some heavy elements' by next to nothing, and Bi's in Bi₂Se₃ by over half.", "We haven't compared a gradient at W with measurement, so the known error doesn't cover it.", "The gradients are those of the magnetic state, whose order, uneven filling of the orbitals or slight distortion can give a site a gradient or an asymmetry that the structure's symmetry forbids. Where it makes a site's atoms differ, the largest is given. An NQR line leaves out the hyperfine field of that order, which would split it.", "The remaining notes are on the crystal's structure and ground state.", "The gap in r²SCAN+U may be too narrow, but a U on Mo or W can also open a gap in a crystal that is really a metal.", "The magnetic orders were compared without spin–orbit coupling, which is strong on W, and can change which is lowest.", "r²SCAN+U can choose the wrong magnetic order, or give one to a crystal that really has none."], "caution": "The crystal's structure or ground state is in some doubt; see the notes after the results.", "values": {"sites": {"Ca": {"Vzz_1e21_V_per_m2": -3.02, "asymmetry": 0.63, "Vzz_axis": "towards a neighbouring F", "isotope": "43Ca", "quadrupole_coupling_size_MHz": 2.98, "highest_NQR_line_MHz": 0.612}, "W": {"Vzz_1e21_V_per_m2": 19.8, "asymmetry": 0.22}, "F1": {"Vzz_1e21_V_per_m2": 7.11, "asymmetry": 0.56}, "F2": {"Vzz_1e21_V_per_m2": 7.61, "asymmetry": 0.63}, "F3": {"Vzz_1e21_V_per_m2": 9.63, "asymmetry": 0.01}, "F4": {"Vzz_1e21_V_per_m2": 9.19, "asymmetry": 0.7}, "F5": {"Vzz_1e21_V_per_m2": 9.38, "asymmetry": 0.08}}}, "structure": {"cell": {"a": 5.498, "b": 10.861, "c": 7.68, "beta": 109.31}, "sites": [["Ca", "4e", 0.0307, 0.0161, 0.2543], ["W", "4e", 0.3903, 0.246, 0.6014], ["F", "4e", 0.0935, 0.1151, 0.5524], ["F", "4e", 0.1433, 0.1048, 0.0017], ["F", "4e", 0.3061, 0.6374, 0.3529], ["F", "4e", 0.3696, 0.1734, 0.3446], ["F", "4e", 0.3743, 0.6, 0.8001]], "relaxed_in": "r²SCAN+U (U = 3 eV on W)", "starting_structure": "a calculated one from the Materials Project"}, "ground_state": {"method": "r²SCAN+U", "program": "dft", "energy_above_hull_meV_per_atom": 56, "magnetic_order": "ferromagnetic", "kind_of_order_is_decided_in_this_method": false}, "notes_on_the_results": {"notes": ["The remaining notes are on the crystal's structure and ground state.", "Another structure of this formula, one from the Materials Project in space group C2/c, lies 7 meV per atom below the crystal.", "The lowest calculated mixture of competing phases rests on the fitted energy of W, with which that metal's compounds are usually off by 0.1 eV for each of its atoms, and seldom by over 0.3. Alloys and other metal-rich compounds of W are left out in r²SCAN+U, and one of them might lower the mixture.", "The magnetic order is undecided, since the lowest states are too close to rank with confidence.", "The gap depends on the order: in r²SCAN+U and on the same k-points, another state, with opposed spins and no net moment, has a gap that is 0.15 eV wider."]}, "run_times": {"this_property": ["r²SCAN+U single point with electric field gradients (28 atoms, 96 k-points, spin-polarised): 65 s on 16 vCPUs (Intel Xeon)."]}}